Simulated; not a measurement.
{"formula": "MgCrSn4", "space_group": "I4/mcm", "property": "Bader charges", "method": {"name": "r²SCAN, with Bader's analysis of the density", "program": "our DFT code", "known_error": "In our tests on over 100 crystals, our DFT code's and VASP's mean charges of an element differed by 0.01 e in the median, and by about 0.3 e at most, in perchlorates, where our DFT code's match a calculation with all the electrons."}, "notes": ["A Bader charge is not an oxidation state: in a salt it's usually smaller, and in an alloy it also counts how the atoms share the space.", "Our own script averages the atoms' charges, and gives any maximum of the density on a bond between two like atoms of a non-metal or metalloid to those atoms.", "Electrons between the atoms, as in an electride, count as an atom's unless the density has a maximum there.", "The values leave out spin–orbit coupling.", "The remaining notes are on the crystal's structure and ground state.", "r²SCAN puts the magnetic metals Cr, Fe and Co too low in energy beside many of their compounds, so one that has been made can seem unstable, most of all where that element is among its competing phases. r²SCAN puts grey tin, the reference for Sn, about 0.1 eV per atom too far below white tin, the metal (against the real difference in Mehl et al., arXiv:2010.07168). So a metal's formation energy can be about 0.1 eV too high for each Sn atom, as our fit to measured intermetallics also finds, with a wide scatter. That changes its energy above the hull only where elemental Sn is a competing phase.", "r²SCAN can give a metal moments that are too large, or that the real one lacks, and can choose the wrong order."], "values": {"mean_charges_e": {"Mg": 1.55, "Cr": 0.26, "Sn": -0.45}, "mean_basin_volumes_Å3": {"Mg": 6.7, "Cr": 15.8, "Sn": 29.2}}, "structure": {"cell": {"a": 6.898, "c": 11.718}, "sites": [["Mg", "4c", 0, 0, 0], ["Cr", "4a", 0, 0, 0.25], ["Sn", "16l", 0.1561, 0.6561, 0.1361]], "relaxed_in": "r²SCAN", "starting_structure": "a calculated one from the Alexandria database"}, "ground_state": {"method": "r²SCAN", "program": "our DFT code", "energy_above_hull_meV_per_atom": 108, "magnetic_order": "antiferromagnetic"}, "run_times": {"this_property": ["Our DFT code, r²SCAN single point with Bader charges (24 atoms, 150 k-points, spin-polarised): 85 s on 16 vCPUs (Intel Xeon)."]}}